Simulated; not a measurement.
{"material": "amorphous In₇₂Sn₂₈ oxide", "nominal_atomic_percent": {"In": 27.27, "O": 62.12, "Sn": 10.61}, "how_its_cells_were_made": "The learned potential PET-MAD-S 1.6 cooled 6 melts of about 102 atoms (starting temperature 3400 to 4100 K) at 75 to 250 K/ps, with its pressure corrected to DFT's, to 45% of their starting temperature, and then to 300 K in a few ps. VASP, in r²SCAN+rVV10 without spin, then relaxed each glass's atoms and volume at 0 K. Springs kept the hot anions from pairing. So fast a quench leaves more disorder than a real glass has, and the composition may really crystallise or unmix.", "cell": "Number 1 of 6. One cell's values scatter about the glass's.", "atoms_in_the_cell": {"In": 28, "O": 64, "Sn": 11}, "structure": {"method": "A learned potential's quench, last relaxed in r²SCAN+rVV10 by our DFT code.", "cubic_cell_side_angstrom": 11.044, "positions_angstrom": {"In": [[8.31, 6.47, 0.02], [1.31, 3.64, 8.33], [5.96, 8.49, 2.5], [0.56, 5.72, 0.08], [9.7, 5.71, 8.01], [7.62, 8.82, 8.59], [3.95, 0.08, 3.43], [1.89, 0.82, 9.76], [3.14, 3.13, 0.61], [2.89, 5.9, 2.52], [7.69, 6.75, 5.38], [1.57, 8.91, 3.84], [0.35, 5.73, 5.01], [9.25, 3.19, 5.85], [4.35, 2.33, 7.66], [10.36, 8.58, 6.56], [9.24, 4.55, 2.45], [9.99, 2.36, 0.12], [10.38, 0.88, 7.81], [10.15, 0.21, 4.47], [2.7, 8.98, 0.54], [9.44, 8.13, 2.87], [4.69, 8.01, 5.96], [4.68, 9.72, 8.83], [1.41, 2.46, 4.77], [10.77, 8.65, 10.26], [8.06, 10.45, 0.51], [2.03, 7.23, 8.13]], "O": [[6.19, 9.43, 7.05], [6.36, 1.11, 6.95], [7.6, 5.66, 3.55], [4.53, 4.98, 1.17], [1.3, 0.3, 7.83], [9.61, 6.52, 1.67], [7.36, 4.59, 1.04], [1.88, 4.63, 1.27], [10.73, 9.76, 2.96], [6.85, 0.81, 1.42], [3.91, 0.34, 7.7], [10.8, 4.23, 7.04], [3.28, 8.89, 7.41], [1.39, 6.92, 3.6], [3.83, 1.5, 1.89], [5.91, 8.18, 9.62], [0.08, 2.16, 9.33], [8.84, 2.53, 2.29], [6.07, 6.64, 6.78], [10.26, 4.18, 4.26], [0.44, 1.31, 3.28], [2.25, 10.15, 2.32], [8.29, 1.38, 4.78], [10.08, 6.59, 9.85], [0.4, 6.76, 6.76], [4.53, 5.69, 3.92], [1.55, 5.48, 9.24], [8.73, 10.71, 8.54], [2.61, 3.28, 6.63], [6.35, 10.99, 9.94], [7.85, 5.17, 9.31], [3.62, 10.7, 10.44], [8.65, 8.71, 10.53], [6.0, 0.25, 4.08], [5.18, 3.95, 6.48], [7.89, 9.32, 2.28], [5.89, 3.19, 3.37], [5.09, 2.52, 10.96], [0.96, 7.69, 0.64], [4.84, 10.0, 1.71], [5.3, 5.21, 9.6], [3.22, 6.46, 6.42], [1.34, 1.79, 0.6], [1.02, 10.22, 10.89], [8.83, 2.24, 7.63], [10.13, 4.31, 0.5], [6.46, 6.99, 1.06], [9.88, 0.37, 0.72], [8.91, 10.0, 5.66], [3.9, 7.54, 1.57], [3.32, 7.74, 9.91], [3.47, 9.41, 4.79], [2.1, 4.39, 4.28], [6.28, 8.22, 4.53], [8.02, 2.23, 10.34], [2.93, 2.67, 9.38], [10.85, 1.67, 5.86], [0.46, 8.77, 8.37], [2.85, 0.96, 5.03], [8.11, 4.9, 6.53], [6.21, 3.04, 8.59], [9.68, 7.32, 4.76], [8.7, 7.54, 7.37], [0.76, 9.83, 5.54]], "Sn": [[6.43, 4.97, 7.76], [2.53, 10.56, 6.45], [0.64, 0.19, 1.64], [3.65, 4.77, 5.55], [5.07, 0.6, 0.52], [5.99, 4.99, 2.58], [4.85, 6.77, 10.82], [7.2, 1.77, 3.12], [7.02, 10.77, 5.72], [6.61, 3.71, 10.48], [7.41, 1.28, 8.64]]}}, "density": {"method": "The volume that VASP's r²SCAN+rVV10 gave after the learned potential's quench.", "known_error": "It was 4% from the measured density (root mean square) in 45 oxide glasses and dense films.", "g_per_cm3": 6.83}, "thermal_conductivity": {"method": "Calculated by the harmonic theory of Allen and Feldman, in r²SCAN+rVV10 without spin, by our plane-wave PAW DFT code. That relaxed the cell's atoms again at its volume, to 0.003 eV/Å, and found its force constants by perturbation theory, at 500 eV and Γ. They were interpolated to 4×4×4 wavevectors, with the long-ranged forces of the Born charges. A mode's diffusivity sums its couplings to the others by the heat flux, and we gave that sum's delta function a Gaussian's standard deviation of 0.99 meV, which is four spacings of the lower half of the modes. The modes have Bose–Einstein statistics, and the structure is frozen at every temperature. Anharmonicity, the long free paths of sound waves, any electrons' heat and a film's interfaces are left out.", "known_error": "It usually reads low, and it failed its check on films. For about 55 bulk oxide glasses at room temperature, it gave a median 0.8 of the measured value, and 0.65 to 1.1 for eight in ten. About a quarter of those were measured as diffusivities, which we multiplied by our own heat capacities. For 19 oxide and nitride films the median was 0.8 too, but that range was 0.5 to 1.6, and it predicted the changes between one laboratory's films no better than assuming none. In–Zn and In–Ga–Zn oxides read 0.45 to 0.75, and no oxide of Hf or Zr could be checked. Other temperatures are nearly unchecked, and the cold values can be much lower still, as Si₃N₄'s was at 100 K.", "at_300_k_w_per_m_k": 0.832, "along_x_y_and_z_at_300_k_w_per_m_k": [0.875, 0.805, 0.815], "by_temperature_w_per_m_k": {"100 K": 0.468, "150 K": 0.615, "200 K": 0.715, "250 K": 0.784, "300 K": 0.832, "400 K": 0.889, "500 K": 0.92, "600 K": 0.938}}, "dielectric_response": {"method": "Perturbation theory in r²SCAN+rVV10 by our DFT code, on a shifted 2×2×2 mesh, with the ions' part from the harmonic modes at Γ. One soft mode can dominate that part in a cell.", "known_error": "These weren't themselves checked against measurements. In 356 oxide cells both constants were a median 2% above those of a method in VASP, whose static constant erred by about 25% against measured oxides. That one was 1.6 to 1.8 times too high for five of nine films with much La or Zr, and only 0.4 to 0.6 of the four highest measured constants, those of Nb₂O₅, SrTa₂O₆, LaLuO₃ and a bismuth borate.", "electronic_dielectric_constant": 4.48, "static_dielectric_constant": 15.6, "mean_born_charges_e": {"In": 3.31, "O": -2.14, "Sn": 4.0}}, "notes_on_the_results": {"remarks": ["1 of the 6 melts showed Bragg peaks at first, and ended amorphous only when cooled again, faster."]}, "run_times": ["r²SCAN+rVV10 relaxation, perturbation theory with a field and Allen–Feldman sums in our DFT code (103 atoms): 711 s on 16 vCPUs (AMD EPYC)."]}